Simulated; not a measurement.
{"formula": "Mn2Mo3O8", "space_group": "P6_3mc", "property": "band gap and magnetic moments under pressure", "method": {"name": "r²SCAN+U (U = 1.7 eV on Mn and 2.7 eV on Mo), from cells of slightly less and more volume with the shape and atoms relaxed, at 0 K", "program": "dft", "known_error": "In our tests of r²SCAN on nine mostly stiff crystals without moments, the gap's dE/d ln V was on average 1.0 eV from the measured one and its dE/dP 7 meV per GPa, though a soft crystal's error per GPa can be many times that, and those tests say nothing of a magnet's slopes."}, "notes": ["The remaining notes are on the crystal's structure and ground state.", "In our tests on oxides, the gap in r²SCAN with a U missed measured ones by 0.5 eV on average, and was about as often too wide as too narrow.", "r²SCAN+U can choose the wrong magnetic order, or give one to a crystal that really has none.", "A U works against bonds between atoms of Mo or W, and favours moments in their place: in our tests with r²SCAN, it removed the pairs of MoO₂'s measured structure, and took the real La₂Mo₂O₇ from 9 to 67 meV per atom above the hull. This crystal has such bonds, so its energy above the hull is probably too high."], "caution": "The crystal's structure or ground state is in some doubt; see the notes after the results.", "structure": {"cell": {"a": 5.799, "c": 10.303}, "sites": [["Mn", "2b", "1/3", "2/3", 0], ["Mn", "2b", "1/3", "2/3", 0.4381], ["Mo", "6c", 0.1453, 0.8547, 0.7021], ["O", "2a", 0, 0, 0.0637], ["O", "2b", "1/3", "2/3", 0.8031], ["O", "6c", 0.1644, 0.8356, 0.3159], ["O", "6c", 0.4876, 0.5124, 0.5929]], "relaxed_in": "r²SCAN+U (U = 1.7 eV on Mn and 2.7 eV on Mo)", "starting_structure": "a measured one from the Crystallography Open Database"}, "values": {"gap_slope_with_pressure_meV_per_GPa": -25.6, "gap_slope_with_log_volume_eV": 4.36, "least_direct_gap_slope_with_log_volume_eV": 4.36, "log_moment_slope_with_log_volume": 0.09, "hydrostatic_bulk_modulus_GPa": 170}, "ground_state": {"method": "r²SCAN+U", "program": "dft", "energy_above_hull_meV_per_atom": 72, "band_gap_eV": 1.98, "magnetic_order": "antiferromagnetic"}, "notes_on_the_results": {"notes": ["With 2% less and more volume (steps of 0.02 in ln V), and the shape and atoms relaxed, in the same magnetic order, the pressure changes by +3.56 and −3.26 GPa, which is a bulk modulus of 170 GPa. Each 1% of volume changes a by 0.25% and c by 0.49%.", "The r²SCAN+U gap changes by −91 meV when squeezed and by +84 meV when stretched, so dE/d ln V is 4.36 eV and dE/dP is −25.6 meV per GPa.", "The gap stays direct, so the least direct gap has nearly the same slope.", "The integral of the spin density's size, which is 0.75 μB per atom, changes by −0.18% when squeezed and by +0.17% when stretched, so d ln m/d ln V is 0.09.", "The remaining notes are on the crystal's structure and ground state.", "Started from a learned potential's guess instead, DFT relaxes the crystal into another form, with space group P6_3mc and 12.45 Å³ per atom, which is 16 meV per atom lower, and which the energy above the hull doesn't count."]}, "run_times": {"this_property": ["r²SCAN+U relaxation in a fixed cell, 5 runs (26 atoms, 196 k-points, spin-polarised): from 41 s (2 steps) to 95 s (5 steps) on 16 vCPUs (AMD EPYC), summing to 5.5 min.", "r²SCAN+U single point with band energies, 3 runs (26 atoms, 196 k-points, spin-polarised): from 29 s (bands at 46 k-points) to 52 s (bands at 45 k-points) on 16 vCPUs (AMD EPYC), summing to 2.0 min.", "Together these used 2.0 vCPU-hours."]}}